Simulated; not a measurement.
{"formula": "SrN2Br2", "space_group": "C2/m", "property": "Bader charges", "method": {"name": "r²SCAN+rVV10, with Bader's analysis of the density", "program": "our DFT code", "known_error": "In our tests on over 100 crystals, our DFT code's and VASP's mean charges of an element differed by 0.01 e in the median, and by about 0.3 e at most, in perchlorates, where our DFT code's match a calculation with all the electrons."}, "notes": ["A Bader charge is not an oxidation state: in a salt it's usually smaller, and in an alloy it also counts how the atoms share the space.", "Our own script averages the atoms' charges, and gives any maximum of the density on a bond between two like atoms of a non-metal or metalloid to those atoms.", "The remaining notes are on the crystal's structure and ground state.", "The gap in r²SCAN+rVV10 is typically 20 to 30% too narrow, by our tests."], "caution": "The crystal's structure or ground state is in some doubt; see the notes after the results.", "values": {"mean_charges_e": {"Sr": 1.59, "N": -0.01, "Br": -0.79}, "mean_basin_volumes_Å3": {"Sr": 19.7, "N": 19.1, "Br": 43.9}}, "structure": {"cell": {"a": 7.852, "b": 4.553, "c": 9.161, "beta": 99.6}, "sites": [["Sr", "2a", 0, 0, 0], ["N", "4i", 0.0469, 0, 0.4621], ["Br", "4i", 0.3671, 0, 0.1725]], "relaxed_in": "r²SCAN+rVV10", "starting_structure": "a calculated one from the Alexandria database"}, "ground_state": {"method": "r²SCAN+rVV10", "program": "our DFT code", "energy_above_hull_meV_per_atom": 49, "magnetic_order": "none"}, "notes_on_the_results": {"notes": ["The basins leave out 10% of the cell, where the density is under 0.001 electrons per bohr³.", "The remaining notes are on the crystal's structure and ground state.", "Started from a learned potential's guess instead, DFT relaxes the crystal into another form, with space group P-3m1 and 29.05 Å³ per atom, which is 6 meV per atom lower, and which the energy above the hull doesn't count."]}, "run_times": {"this_property": ["Our DFT code, r²SCAN+rVV10 single point with Bader charges (5 atoms, 256 k-points): 27 s on 4 vCPUs (Intel Xeon)."]}}